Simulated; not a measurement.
{"formula": "NaCa3OsO6", "space_group": "R-3c", "property": "refractive index and optical absorption", "method": {"name": "r²SCAN by independent particles, moved to HSE06's gap, without excitons, local fields, phonons or spin–orbit coupling", "program": "dft", "known_error": "We have no test on magnets, and in our tests on 54 other crystals with direct gaps over 1.2 eV, it missed the refractive index measured below the gap by 3% on average."}, "notes": ["In a magnet one shift for all transitions is crude, and those within an ion's own shell, which colour many such crystals, are missing. If p, d or f levels of Os form a band edge, spin–orbit coupling mixes them, which can brighten a weak or forbidden transition, though not one that parity forbids.", "Spin–orbit coupling, which is left out, may change the gap and this spectrum.", "The onsets share the error of HSE06's gap. In our one test on a magnet of a 4d or 5d metal HSE06's gap was about 2 eV wider than the measured one, and in 44 magnetic insulators of 3d metals it missed by 0.7 eV on average.", "Coordinates of k are in the reciprocal axes of the conventional cell.", "The remaining notes are on the crystal's structure and ground state.", "With spin–orbit coupling a gap in r²SCAN is usually too narrow, so it needn't be nearer the real one than the gap without.", "The magnetic orders were compared without spin–orbit coupling, which is strong on Os, and can change which is lowest.", "r²SCAN can choose the wrong magnetic order, or give one to a crystal that really has none."], "caution": "The crystal's structure or ground state is in some doubt; see the notes after the results.", "structure": {"cell": {"a": 9.254, "c": 11.157}, "sites": [["Na", "6a", 0, 0, 0.25], ["Ca", "18e", 0.3529, 0, 0.25], ["Os", "6b", 0, 0, 0], ["O", "36f", 0.0319, 0.1892, 0.3996]], "relaxed_in": "r²SCAN", "starting_structure": "a guess, made by putting other elements into another crystal's structure, and relaxing or resizing it with learned potentials"}, "values": {"refractive_index_at_long_wavelengths": 2.08, "electronic_permittivity": 4.31, "refractive_index_at_589_nm": 2.2, "refractive_index_at_589_nm_by_polarisation": {"across c": 2.21, "along c": 2.18}, "birefringence_at_long_wavelengths": 0.026, "birefringence_at_589_nm": 0.033, "abbe_number": null, "onset_of_direct_absorption_at_1_per_μm_eV": 2.74, "onset_above_band_gap_eV": 0.02, "onset_of_direct_absorption_at_10_per_μm_eV": 2.91, "direct_absorption_at_589_nm_per_μm": 0, "efficiency_of_an_ideal_solar_cell_0.5_μm_thick_by_direct_absorption_percent": 6.8}, "ground_state": {"method": "r²SCAN", "program": "dft", "energy_above_hull_meV_per_atom": 0, "magnetic_order": "antiferromagnetic"}, "notes_on_the_results": {"notes": ["Every transition is moved up by 1.26 eV, which makes the least direct gap 2.72 eV, as in HSE06. That is also its band gap.", "The transition across r²SCAN's least direct gap, at the zone-boundary point k = (0, 1, 0.5), is weak: its Kane energy 2|p|²/m is 0.07 eV, as a mean over polarisations (0.10 across c and 0.00 along c). That is summed over the 2 transitions within about 0.03 eV of the lowest. The first transition at that point whose mean Kane energy is 1 eV or more lies 1.99 eV higher.", "The polarisations' onsets lie close together: their spread, from where one reaches 1 per μm to where all do, is 0.08 eV.", "Up to 10 eV, the mean ε₂, smoothed by 0.1 eV, has peaks of 3.8 at 3.1 eV, 4.4 at 5.1 eV, 5.3 at 8.1 eV and 7.0 at 9.8 eV.", "The mean index rises by 0.1723 from 656 to 486 nm, for an Abbe number of 7.0, which doesn't count, since the crystal absorbs at or near those wavelengths.", "Sunlight (AM1.5G) offers 3.8 mA/cm² above the band gap of 2.72 eV, of which a film 500 nm thick on a mirror, with no reflection at its front, absorbs 3.1. With only the radiative loss of a perfect absorber with that gap, a film's efficiency would be 6.8%.", "The remaining notes are on the crystal's structure and ground state.", "Without a U, the gap in r²SCAN of a compound with moments on an open d shell can be several times too narrow."]}, "run_times": {"this_property": ["HSE06 single point (22 atoms, 32 k-points, spin-polarised): 44 s on 16 vCPUs (Intel Xeon).", "r²SCAN single point with independent-particle optics (22 atoms, 128 k-points, 193 bands, k·p interpolation between the k-points, spin-polarised): 28 s on 16 vCPUs (AMD EPYC).", "r²SCAN single point with independent-particle optics (22 atoms, 128 k-points, 1 k-point for the optics, 68 empty bands, spin-polarised): 28 s on 16 vCPUs (Intel Xeon).", "Together these used 27 vCPU-minutes."]}}